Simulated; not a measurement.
{"formula": "ScCoCuAl", "space_group": "F-43m", "property": "magnetic ground state among collinear orders", "method": {"name": "r²SCAN", "program": "dft", "known_error": "On metals of V to Ni other than oxides and halides in our tests, it told rightly whether a magnet has a net moment or is an antiferromagnet in 82 of 96, made strong magnets' net moments 14% too large on average, and gave moments to 13 of 22 that have no magnetic order. Its competing phases and elements may have used any of our builds. Put on one zero, their energies agreed within 0.13 meV per atom in nine of ten, but about one magnetic run in fifty ended in another state."}, "notes": ["The moments are spins alone, and a site's is that within a sphere whose radius is about 0.4 of its atom's shortest bond.", "r²SCAN puts the magnetic metals Cr, Fe and Co too low in energy beside many of their compounds, so one that has been made can seem unstable, most of all where that element is among its competing phases.", "Plain r²SCAN's moments in the antiferromagnetic metals that we tested were about right where the measured ones are large, but 1 to 2 μB too high where those are about 2 μB or less. Plain r²SCAN also gives moments, small or large, to many metals that have no magnetic order."], "caution": "Some of these results are doubtful; see the notes after them.", "values": {"magnetic_order": "antiferromagnetic", "kind_of_order_is_decided_in_this_method": true, "net_moment_μB_per_formula_unit": 0.0, "site_moments_μB": {"Co": [1.56, -1.56]}, "list_of_orders": [{"order": "the ground state's order (spins opposed in 2/3 of the Co–Co pairs at 4.33 Å and none at 6.12 Å)", "energy_meV_per_magnetic_atom": -39}, {"order": "spins opposed in 2/3 of the Co–Co pairs at 4.33 Å and 1/3 at 6.12 Å", "energy_meV_per_magnetic_atom": -32}, {"order": "parallel spins", "energy_meV_per_magnetic_atom": 0}, {"order": "spins opposed in half of the Co–Co pairs at 4.33 Å and all at 6.12 Å", "energy_meV_per_magnetic_atom": 4.3}]}, "structure": {"cell": {"a": 6.119}, "sites": [["Sc", "4a", 0, 0, 0], ["Co", "4c", 0.25, 0.25, 0.25], ["Cu", "4d", 0.75, 0.75, 0.75], ["Al", "4b", 0.5, 0.5, 0.5]], "relaxed_in": "r²SCAN", "starting_structure": "a calculated one from the Open Quantum Materials Database"}, "ground_state": {"method": "r²SCAN", "program": "dft", "energy_above_hull_meV_per_atom": 29}, "notes_on_the_results": {"notes": ["By their coarse meshes of k-points, the list's energies can be several meV off.", "Spins are opposed in 2/3 of the Co–Co pairs at 4.33 Å and in none at 6.12 Å. The spins form alternating (100) layers, 3.1 Å apart.", "This is the lowest state found from five collinear starts. The list's distances and energies, per Co, are from rougher runs with fewer k-points, on the structure relaxed from parallel spins. With the two compared states relaxed and with the full k-points, this state lies 42 meV per Co below parallel spins. The list leaves out the state without moments, which lies at +270."]}}